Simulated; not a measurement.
{"formula": "Ag4GeO5", "space_group": "I4", "property": "electric field gradients and quadrupole couplings", "method": {"name": "r²SCAN", "program": "dft", "known_error": "In our tests on 74 crystals, 83 quadrupole couplings of various elements lay typically 10% from the measured ones, and within 25% four times in five, though small ones can be far off."}, "notes": ["The gradients are for atoms at rest. Vzz is the tensor's principal value of largest size. A coupling is the size of eQVzz/h, for the isotope's tabulated quadrupole moment Q (Stone, IAEA, INDC(NDS)-0833, 2021). A site's number counts its element's sites in the structure's order.", "The remaining notes are on the crystal's structure and ground state.", "r²SCAN puts Cu's and Ag's filled d levels too high, so such a compound's gap is typically 0.8 to 1.5 eV too narrow, and can close."], "caution": "Some of these results are doubtful; see the notes after them.", "values": {"sites": {"Ag": {"Vzz_1e21_V_per_m2": 4.11, "asymmetry": 0.86}, "Ge": {"Vzz_1e21_V_per_m2": 4.66, "asymmetry": 0.0, "isotope": "73Ge", "quadrupole_coupling_size_MHz": 22.1, "highest_NQR_line_MHz": 3.68}, "O1": {"Vzz_1e21_V_per_m2": 3.84, "asymmetry": 0.0, "Vzz_axis": "along c (towards a neighbouring Ge)", "isotope": "17O", "quadrupole_coupling_size_MHz": 2.38, "highest_NQR_line_MHz": 0.713}, "O2": {"Vzz_1e21_V_per_m2": -10.4, "asymmetry": 0.3, "Vzz_axis": "at 85° to its shortest bond (to Ge)", "isotope": "17O", "quadrupole_coupling_size_MHz": 6.43, "highest_NQR_line_MHz": 1.89}}}, "structure": {"cell": {"a": 6.914, "c": 5.426}, "sites": [["Ag", "8c", 0.0944, 0.3121, 0], ["Ge", "2a", 0, 0, 0.435], ["O", "2a", 0, 0, 0.0993], ["O", "8c", 0.0887, 0.2474, 0.5086]], "relaxed_in": "r²SCAN", "starting_structure": "a calculated one from the Alexandria database"}, "ground_state": {"method": "r²SCAN", "program": "dft", "energy_above_hull_meV_per_atom": 80, "magnetic_order": "none"}, "notes_on_the_results": {"notes": ["By Löwdin's projections, O1's p orbital along the axis of Vzz holds 1.62 electrons, and the two across it 1.74 each on average; O2's p orbital along the axis of Vzz holds 1.85 electrons, and the two across it 1.59 each on average. These counts move charge from anions to cations, so they compare only between sites with like neighbours, and to about 0.03 electron. In our tests such counts followed large changes of a gradient, but not always those of about 10%.", "Where the asymmetry is near 1, Vzz's sign and axis say little."]}, "run_times": {"this_property": ["r²SCAN single point with electric field gradients (10 atoms, 7×7×7 k-mesh): 14 s on 4 vCPUs (Intel Xeon).", "r²SCAN single point (10 atoms, 7×7×7 k-mesh): 22 s on 4 vCPUs (Intel Xeon).", "Together these used 2.4 vCPU-minutes."]}}